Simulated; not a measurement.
{"formula": "C6H4IN3", "space_group": "Cmce", "property": "Bader charges", "method": {"name": "r²SCAN+rVV10, with Bader's analysis of an all-electron density by linearised augmented plane waves (LAPW), on the structure that was relaxed by PAW", "program": "dft", "known_error": "We give no figure for the error by LAPW, which is used since the crystal has a C–C bond under 1.3 Å. How the electrons of a short C–C bond, triple or double, are divided between its two carbons is sensitive to the method and the basis, so those carbons' own charges are less sure than an element's mean."}, "notes": ["Sites are numbered by element in the order of the structure's list, and are given only where an element's atoms differ by 0.05 e or more.", "A Bader charge is not an oxidation state: in a salt it's usually smaller, and in an alloy it also counts how the atoms share the space.", "Our own script averages the atoms' charges, and gives any maximum of the density on a bond between two like atoms of a non-metal or metalloid to those atoms.", "The values leave out spin–orbit coupling.", "The remaining notes are on the crystal's structure and ground state.", "In a crystal of molecules, the gap in r²SCAN+rVV10 was typically 35 to 45% narrower than by G₀W₀ in our tests."], "values": {"mean_charges_e": {"C": 0.39, "H": 0.27, "N": -1.27, "I": 0.39}, "charges_of_unlike_sites_e": {"C1": 0.08, "C2": -0.24, "C3": 1.56, "C4": -0.36, "C5": 0.64, "H1": 0.48, "H2": 0.06}, "mean_basin_volumes_Å3": {"C": 10.9, "H": 4.7, "N": 15.4, "I": 46.5}}, "structure": {"cell": {"a": 7.604, "b": 7.911, "c": 23.713}, "sites": [["C", "8f", 0, 0.0905, 0.1119], ["C", "8f", 0, 0.1381, 0.6754], ["C", "8f", 0, 0.1753, 0.9597], ["C", "8f", 0, 0.2356, 0.1462], ["C", "16g", 0.1558, 0.0158, 0.0922], ["H", "16g", 0.1153, 0.1621, 0.5146], ["H", "16g", 0.2176, 0.0661, 0.3949], ["N", "8f", 0, 0.193, 0.495], ["N", "16g", 0.1578, 0.1142, 0.9427], ["I", "8f", 0, 0.0655, 0.2758]], "relaxed_in": "r²SCAN+rVV10", "starting_structure": "a measured one from the Crystallography Open Database"}, "ground_state": {"method": "r²SCAN+rVV10", "program": "dft", "energy_above_hull_meV_per_atom": 406, "magnetic_order": "none"}, "notes_on_the_results": {"notes": ["The remaining notes are on the crystal's structure and ground state.", "Another structure of this formula, a measured one (COD 4024217) in space group P2_1/c, made of separate C₆H₄N₃I molecules whose atoms are bonded differently, lies 13 meV per atom below the crystal."]}, "run_times": {"this_property": ["r²SCAN+rVV10 all-electron LAPW single point with Bader charges (56 atoms, 50 k-points): 6.2 min on 16 vCPUs (Intel Xeon)."]}}